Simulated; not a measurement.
{"formula": "MoNiP2", "space_group": "P6_3/mmc", "property": "phonon spectrum", "method": {"name": "harmonic phonons by finite displacements in r²SCAN", "program": "The DFT code for the forces and phonopy 4.13 for the interpolation, with our own scripts for the force constants and sums", "known_error": "In our tests on crystals that r²SCAN makes metals without moments, the entropy at 298 K was typically 2% from the measured one and at worst 13% too low (13 crystals), the highest optical frequency at Γ, without any longitudinal shift, typically 4% and at worst 14% (14), and the zone's boundary wasn't tested."}, "notes": ["The force constants are from frozen waves at 8 distinct wavevectors, on a superlattice that is at least 13 Å across.", "The electrons are smeared by 0.15 eV, which weakens any anomaly that comes from the Fermi surface.", "The sums over the modes are given whether or not the crystal survives to each temperature, and leave out anharmonicity, thermal expansion and the electrons' part.", "The k-points can move a metal's low modes far: in our tests a denser mesh raised one by half in one metal, and made a large imaginary one real in another.", "An instability that the Fermi surface causes between the calculated wavevectors could be missed, as could a weak one to a uniform strain.", "The Debye temperature is that of a Debye spectrum with the same mean frequency, and can lie far from the usual one, which rests on the sound waves.", "The dispersion's lines are in the reciprocal axes of the conventional cell, and run from Γ up to the wave that doubles the primitive cell. A point with * is interpolated, which is least sure for the lowest branches, and can make a real mode imaginary."], "structure": {"cell": {"a": 3.331, "c": 11.133}, "sites": [["Mo", "2b", 0, 0, 0.25], ["Ni", "2a", 0, 0, 0], ["P", "4f", "1/3", "2/3", 0.112]], "relaxed_in": "r²SCAN", "starting_structure": "a calculated one from the Materials Project"}, "values": {"has_imaginary_modes": false, "highest_frequency_cm-1": 422, "optical_frequencies_at_gamma_cm-1": [120, 120, 129, 129, 172, 179, 179, 210, 244, 310, 310, 323, 323, 351, 361, 365, 384, 384, 390, 393, 393], "frequencies_at_zone_boundary_cm-1": {"A": [68, 68, 68, 68, 106, 106, 163, 163, 163, 163, 235, 235, 316, 316, 316, 316, 358, 358, 375, 375, 390, 390, 390, 390], "M": [124, 128, 153, 156, 160, 165, 196, 199, 208, 217, 227, 250, 311, 324, 340, 343, 354, 358, 361, 361, 393, 399, 414, 422], "L": [135, 135, 139, 139, 181, 181, 189, 189, 209, 209, 240, 240, 316, 316, 340, 340, 358, 358, 361, 361, 395, 395, 418, 418]}, "dispersion_cm-1": {"(ζ, 0, 0)": {"ζ = 0": [0, 0, 0, 120, 120, 129, 129, 172, 179, 179, 210, 244, 310, 310, 323, 323, 351, 361, 365, 384, 384, 390, 393, 393], "ζ = 1/8*": [51, 67, 94, 113, 129, 131, 134, 176, 182, 193, 215, 240, 317, 325, 325, 337, 351, 354, 360, 377, 381, 387, 389, 397], "ζ = 1/4": [92, 113, 130, 138, 146, 147, 163, 169, 188, 213, 225, 238, 330, 331, 334, 346, 349, 356, 363, 368, 371, 378, 395, 406], "ζ = 3/8*": [116, 129, 143, 156, 159, 161, 170, 196, 205, 218, 227, 244, 320, 331, 337, 340, 350, 359, 361, 367, 384, 391, 407, 418], "ζ = 1/2": [124, 128, 153, 156, 160, 165, 196, 199, 208, 217, 227, 250, 311, 324, 340, 343, 354, 358, 361, 361, 393, 399, 414, 422]}, "(ζ, ζ, 0)": {"ζ = 0": [0, 0, 0, 120, 120, 129, 129, 172, 179, 179, 210, 244, 310, 310, 323, 323, 351, 361, 365, 384, 384, 390, 393, 393], "ζ = 1/6*": [117, 123, 131, 137, 154, 159, 160, 182, 191, 218, 226, 237, 327, 337, 339, 344, 349, 354, 367, 373, 374, 376, 394, 407], "ζ = 1/4": [129, 146, 151, 156, 168, 180, 191, 202, 207, 224, 226, 240, 309, 321, 351, 353, 354, 356, 370, 374, 378, 385, 393, 413], "ζ = 1/3*": [145, 145, 165, 165, 178, 192, 192, 212, 212, 223, 225, 242, 307, 307, 353, 353, 367, 367, 373, 376, 376, 378, 385, 413], "ζ = 1/2": [124, 128, 153, 156, 160, 165, 196, 199, 208, 217, 227, 250, 311, 324, 340, 343, 354, 358, 361, 361, 393, 399, 414, 422]}, "(0, 0, ζ)": {"ζ = 0": [0, 0, 0, 120, 120, 129, 129, 172, 179, 179, 210, 244, 310, 310, 323, 323, 351, 361, 365, 384, 384, 390, 393, 393], "ζ = 1/8*": [18, 18, 27, 111, 111, 137, 137, 165, 178, 178, 214, 244, 311, 311, 323, 323, 352, 361, 366, 385, 385, 389, 393, 393], "ζ = 1/4*": [35, 35, 54, 98, 98, 147, 147, 149, 175, 175, 222, 242, 312, 312, 321, 321, 354, 361, 368, 386, 386, 386, 392, 392], "ζ = 3/8*": [52, 52, 81, 84, 84, 129, 156, 156, 170, 170, 229, 239, 314, 314, 319, 319, 356, 360, 371, 381, 388, 388, 391, 391], "ζ = 1/2": [68, 68, 68, 68, 106, 106, 163, 163, 163, 163, 235, 235, 316, 316, 316, 316, 358, 358, 375, 375, 390, 390, 390, 390]}}, "density_of_states": {"bin_width_cm-1": 25, "percent_of_modes": [0, 0, 1, 1, 4, 11, 10, 9, 7, 8, 0, 0, 5, 11, 18, 11, 6]}, "mean_frequency_cm-1": 268, "mean_frequency_by_element_cm-1": {"Mo": 212, "Ni": 193, "P": 333}, "debye_temperature_of_the_mean_frequency_K": 514, "widest_gap_cm-1": 55, "branch_groups": [{"branches": 12, "range_cm-1": [0, 250], "kinetic_energy_percent": {"Ni": 46, "Mo": 40, "P": 15}}, {"branches": 12, "range_cm-1": [305, 422], "kinetic_energy_percent": {"P": 85, "Mo": 10}}], "zero_point_energy_meV_per_atom": 49.8, "vibrational_free_energy_meV_per_atom": {"50 K": 50, "100 K": 48, "200 K": 38, "298 K": 19, "600 K": -79, "1000 K": -267}, "vibrational_entropy_J_per_K_mol_atoms": {"50 K": 0.9, "100 K": 4.8, "200 K": 14.6, "298 K": 22.5, "600 K": 38.6, "1000 K": 51.0}, "isochoric_heat_capacity_J_per_K_mol_atoms": {"50 K": 2.7, "100 K": 9.5, "200 K": 18.2, "298 K": 21.5, "600 K": 24.0, "1000 K": 24.6}, "isochoric_specific_heat_at_298_K_J_per_g_K": 0.396, "mean_on_site_force_constant_N_per_m": {"Mo": 297, "Ni": 143, "P": 214}, "rms_displacement_along_one_axis_at_298_K_Å": {"Mo": 0.054, "Ni": 0.069, "P": 0.062}, "rms_displacement_along_one_axis_at_0_K_Å": {"Mo": 0.031, "Ni": 0.041, "P": 0.043}, "rms_displacement_by_axis_at_298_K_Å": {"Mo": {"c": 0.049, "perpendicular to c": 0.057}, "Ni": {"c": 0.06, "perpendicular to c": 0.073}, "P": {"c": 0.067, "perpendicular to c": 0.06}}}, "ground_state": {"method": "r²SCAN", "program": "dft", "energy_above_hull_meV_per_atom": 0, "magnetic_order": "none"}, "notes_on_the_results": {"notes": ["The zone's boundary is listed only where a wave doubles the cell. The softest mode there has 45% of its kinetic energy on Mo, 29% on Ni and 27% on P, and moves the atoms mostly perpendicular to c."]}, "run_times": {"this_property": ["r²SCAN single point (8 atoms, 1,536 k-points): 14 s on 4 vCPUs (AMD EPYC).", "r²SCAN single point, 32 runs: from 30 s (8 atoms, 1,536 k-points) to 2.7 min (32 atoms, 384 k-points) on 16 vCPUs (AMD EPYC), summing to 52 min.", "phonopy, phonon spectrum and thermal properties from given force constants (8 atoms): 2 s on 4 vCPUs (AMD EPYC).", "phonopy, phonon density of states from given force constants (8 atoms): 1 s on 4 vCPUs (AMD EPYC).", "phonopy, phonon dispersion from given force constants (8 atoms): 2 s on 4 vCPUs (AMD EPYC).", "Together these used 14 vCPU-hours."]}}